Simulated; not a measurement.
{"formula": "Sr2AlSi", "space_group": "Amm2", "property": "electric field gradients and quadrupole couplings", "method": {"name": "r²SCAN", "program": "dft", "known_error": "In our tests on 74 crystals, 83 quadrupole couplings of various elements lay typically 10% from the measured ones, and within 25% four times in five, though small ones can be far off."}, "notes": ["The gradients are for atoms at rest. Vzz is the tensor's principal value of largest size. A coupling is the size of eQVzz/h, for the isotope's tabulated quadrupole moment Q (Stone, IAEA, INDC(NDS)-0833, 2021). A site's number counts its element's sites in the structure's order."], "caution": "Some of these results are doubtful; see the notes after them.", "values": {"sites": {"Sr1": {"Vzz_1e21_V_per_m2": 0.09, "asymmetry": 0.79, "isotope": "87Sr", "quadrupole_coupling_size_MHz": 0.64, "highest_NQR_line_MHz": 0.101}, "Sr2": {"Vzz_1e21_V_per_m2": -2.49, "asymmetry": 0.95, "isotope": "87Sr", "quadrupole_coupling_size_MHz": 18.3, "highest_NQR_line_MHz": 2.82}, "Al": {"Vzz_1e21_V_per_m2": -0.84, "asymmetry": 0.95, "Vzz_axis": "along c", "isotope": "27Al", "quadrupole_coupling_size_MHz": 2.99, "highest_NQR_line_MHz": 0.799}, "Si": {"Vzz_1e21_V_per_m2": 0.61, "asymmetry": 0.89}}}, "structure": {"cell": {"a": 4.265, "b": 4.792, "c": 11.958}, "sites": [["Sr", "2a", 0, 0, 0], ["Sr", "2b", 0.5, 0, 0.2827], ["Al", "2a", 0, 0, 0.6964], ["Si", "2b", 0.5, 0, 0.5751]], "relaxed_in": "r²SCAN", "starting_structure": "a calculated one from the Alexandria database"}, "ground_state": {"method": "r²SCAN", "program": "dft", "energy_above_hull_meV_per_atom": 20, "magnetic_order": "none"}, "notes_on_the_results": {"notes": ["By Löwdin's projections, Al's p orbital along the axis of Vzz holds 0.85 electrons, and the two across it 0.74 each on average. These counts move charge from anions to cations, so they compare only between sites with like neighbours, and to about 0.03 electron. In our tests an imbalance of under 0.2 electron followed the gradient poorly.", "At Sr1, Sr2 and Si, a coarser mesh of k-points may change the gradient by up to a quarter, or by 0.04 × 10²¹ V/m² where it is small.", "Where the asymmetry is near 1, Vzz's sign and axis say little."]}, "run_times": {"this_property": ["r²SCAN single point with electric field gradients, 2 runs (4 atoms): 10 s (3,234 k-points) and 25 s (8,448 k-points) on 16 vCPUs (AMD EPYC).", "r²SCAN single point (4 atoms, 1,760 k-points): 20 s on 4 vCPUs (AMD EPYC).", "Together these used 11 vCPU-minutes."]}}